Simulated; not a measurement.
{"formula": "Ba2AgZn", "space_group": "Amm2", "property": "Bader charges", "method": {"name": "r²SCAN, with Bader's analysis of the density", "program": "our DFT code", "known_error": "In our tests on over 100 crystals, our DFT code's and VASP's mean charges of an element differed by 0.01 e in the median, and by about 0.3 e at most, in perchlorates, where our DFT code's match a calculation with all the electrons."}, "notes": ["A Bader charge is not an oxidation state: in a salt it's usually smaller, and in an alloy it also counts how the atoms share the space.", "Our own script averages the atoms' charges, and gives any maximum of the density on a bond between two like atoms of a non-metal or metalloid to those atoms.", "Electrons between the atoms, as in an electride, count as an atom's unless the density has a maximum there."], "structure": {"cell": {"a": 4.938, "b": 4.764, "c": 12.247}, "sites": [["Ba", "2a", 0, 0, 0], ["Ba", "2b", 0.5, 0, 0.2812], ["Ag", "2a", 0, 0, 0.6954], ["Zn", "2b", 0.5, 0, 0.5828]], "relaxed_in": "r²SCAN", "starting_structure": "a calculated one from the Open Quantum Materials Database"}, "values": {"mean_charges_e": {"Ba": 1.04, "Ag": -1.18, "Zn": -0.89}, "mean_basin_volumes_Å3": {"Ba": 35.1, "Ag": 38.8, "Zn": 35.1}}, "ground_state": {"method": "r²SCAN", "program": "our DFT code", "energy_above_hull_meV_per_atom": 20, "magnetic_order": "none"}, "run_times": {"this_property": ["Our DFT code, r²SCAN single point with Bader charges (4 atoms, 1,440 k-points): 43 s on 4 vCPUs (AMD EPYC)."]}}